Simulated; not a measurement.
{"molecule": "HfF3(NH3)", "what": "The cross section and rate for the ionisation of amminetrifluorohafnium by electrons, with its polarisability, in the gas", "formula": "H3F3HfN", "ligands": {"NH3": "ammine"}, "about": "Each species is calculated as one molecule in vacuum, in its lowest form found. Molecules are chosen to fill series, and some have never been made.", "series": ["The ions of MF3(NH3), in the gas", "The ions of HfFₙ(NH3), in the gas"], "method": {"structure": "The lowest form found of the neutral, a doublet, from starts that the learned potential OrbMol-v2 proposed. It was relaxed in ωB97X-D3(BJ), in PySCF.", "cross_section": "The binary-encounter-Bethe (BEB) model of Kim and Rudd (Phys. Rev. A 50, 3954), a formula with no fitted constant, on the binding and kinetic energies of Hartree–Fock orbitals from PySCF 2.15.1. Those are in def2-TZVP. The level with the largest share (100%) of the orbital that ωB97X-D3(BJ)'s ion lacks is moved to ωB97M-V's vertical ionisation energy, as is any that lies above that, and the others keep Hartree–Fock's energies, which are often too deep. The rates depend strongly on those levels, so they're rougher than the peak. It's the total over all the ions that a collision gives, but leaves out excitation followed by autoionisation. Orbitals of like energies are listed together. Atoms beyond Ne have that basis uncontracted, and SBKJC core potentials, after Huo and Kim (Chem. Phys. Lett. 319, 576). Ionisation from those cores is left out.", "on_G₀W₀'s_levels": "The same sum, on ωB97X-D3(BJ)'s orbitals in that basis, with their binding energies from PySCF's G₀W₀ (density-fitted, by analytic continuation), and with no level moved. Each estimates a band of the photoelectron spectrum, without spin–orbit coupling, though beyond about 20 eV a real band often breaks up into satellites. Levels that DFT puts deeper than 40 eV only keep DFT's energies, and are marked so. A level's make-up is Löwdin's, in the free atoms' orbitals. Each spin has levels of its own, which only roughly stand for the ion's multiplets.", "dipole_and_polarisability": "ωB97M-V without its VV10 term, in PySCF, with all electrons in x2c-TZVPPall and diffuse functions. The polarisability is the electronic part alone, from the dipole in small static fields."}, "checks_against_measurements": ["On 1 measured peak cross section of a transition metal's compound, BEB on Hartree–Fock's levels is off by 0.30 Å² (2.0%), but that is too few to judge. BEB on G₀W₀'s levels is off by 9.7%.", "The rates, and the cross sections away from the peak, aren't checked.", "On 23 measured first photoelectron bands of transition metals' compounds (mostly closed shells), G₀W₀ is off by a mean of 0.25 eV (2.6%) and at most 0.7 eV, which passes the limit of 5% that was set beforehand. Their deeper levels aren't checked.", "On 16 measured polarisabilities (of hydrides, halides, three metallocenes and OsO4), ωB97M-V is off by a mean of 0.31 Å³ (3.6%), which passes the limit of 6% that was set beforehand, as do its trends. It had no case like this one, so this counts as unchecked."], "vertical_ionisation_energy_eV": {"ωB97M-V": 6.93, "PBE0-D3(BJ)": 7.04, "r²SCAN-D4": 7.07, "B2GP-PLYP-D3(BJ)": 6.96, "CCSD(T)": 6.94}, "Hartree–Fock_orbitals_[binding_eV,kinetic_eV,electrons]": [[7.5, 25.4, 1, "moved to the ionisation energy"], [14.8, 53.4, 2], [16.1, 82.4, 6], [16.5, 79.0, 6], [17.2, 75.2, 4], [17.7, 79.2, 2], [19.6, 36.6, 4], [33.5, 49.6, 2], [39.9, 100.2, 4], [41.1, 103.6, 2], [44.5, 46.4, 1], [45.8, 43.8, 1], [46.3, 50.3, 4], [81.9, 33.1, 2], [425.3, 601.8, 2], [713.9, 1013.4, 6]], "BEB_cross_section_Å²": {"8 eV": 0.198, "10 eV": 0.559, "12 eV": 0.857, "15 eV": 1.19, "20 eV": 2.42, "30 eV": 5.19, "50 eV": 7.9, "70 eV": 9.0, "100 eV": 9.37, "200 eV": 8.26, "500 eV": 5.31, "1000 eV": 3.34}, "its_peak": {"eV": 100, "Å²": 9.37}, "BEB_rate_coefficient_for_Maxwellian_electrons_m³_per_s": {"kT = 2 eV": {"value": 5.6e-16, "with_the_methods'_highest_and_lowest_ionisation_energies": [5.1e-16, 5.6e-16]}, "kT = 3 eV": {"value": 2.6e-15, "with_the_methods'_highest_and_lowest_ionisation_energies": [2.4e-15, 2.6e-15]}, "kT = 5 eV": {"value": 1.2e-14, "with_the_methods'_highest_and_lowest_ionisation_energies": [1.1e-14, 1.2e-14]}, "kT = 10 eV": {"value": 5.5e-14, "with_the_methods'_highest_and_lowest_ionisation_energies": [5.4e-14, 5.5e-14]}}, "on_G₀W₀'s_levels": {"G₀W₀_levels_[binding_eV,kinetic_eV,electrons,make-up]": [[6.8, 26.0, 1, "55% Hf 5d, 35% Hf 6s"], [13.4, 67.1, 2, "49% F 2p, 43% N 2p"], [14.0, 83.7, 6, "96% F 2p"], [14.4, 78.6, 6, "88% F 2p"], [15.0, 76.7, 2, "85% F 2p"], [15.4, 72.0, 4, "73% F 2p"], [18.7, 37.1, 4, "66% N 2p, 30% H 1s"], [29.8, 50.4, 2, "60% N 2s, 34% H 1s"], [34.4, 106.8, 4, "87% F 2s"], [35.1, 105.8, 2, "88% F 2s"], [41.0, 43.8, 2, "99% Hf 5p", "DFT's"], [41.7, 44.9, 4, "90% Hf 5p", "DFT's"], [73.4, 33.6, 2, "99% Hf 5s", "DFT's"], [394.0, 601.4, 2, "100% N 1s", "DFT's"], [672.5, 1012.9, 6, "100% F 1s", "DFT's"]], "BEB_cross_section_Å²": {"8 eV": 0.235, "10 eV": 0.605, "12 eV": 0.907, "15 eV": 1.45, "20 eV": 3.44, "30 eV": 6.59, "50 eV": 9.66, "70 eV": 10.8, "100 eV": 11.1, "200 eV": 9.63, "500 eV": 6.11, "1000 eV": 3.83}, "its_peak": {"eV": 94, "Å²": 11.1}, "BEB_rate_coefficient_for_Maxwellian_electrons_m³_per_s": {"kT = 2 eV": 6.4e-16, "kT = 3 eV": 3.1e-15, "kT = 5 eV": 1.5e-14, "kT = 10 eV": 7e-14}, "agreement": "Its first level, at 6.78 eV, is 2% below ωB97M-V's vertical ionisation energy without its spin–orbit shift. Its peak is 19% above that on Hartree–Fock's levels, and its rate at kT = 3 eV is 20% above theirs."}, "in_ωB97M-V": {"dipole_moment_D": 5.64, "mean_polarisability_Å³": 9.3}, "atoms_in_ωB97X-D3(BJ)_Å": "Hf 0.000 0.000 0.000; F -0.019 -1.904 -0.376; F -1.510 0.786 -0.894; F 1.416 1.326 0.038; N 1.364 -0.842 1.786; H 2.205 -1.249 1.383; H 0.903 -1.572 2.319; H 1.657 -0.110 2.425", "run_times": ["ωB97X-D3(BJ) relaxations of a neutral species, with its vibrations, and its single points in four functionals and with spin–orbit coupling, and its ions at that structure, its Hartree–Fock orbitals and its dipole in small fields, in PySCF (8 atoms): 904 s on 8 vCPUs (AMD EPYC).", "ωB97X-D3(BJ) single points of a neutral and its cation, with the neutral's Hartree–Fock orbitals and G0W0 levels, in PySCF (8 atoms): 67 s on 4 vCPUs (AMD EPYC)."]}